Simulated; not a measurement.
{"formula": "BaPbSiS4", "space_group": "P2_1/m", "property": "orbital make-up of the electronic states", "method": {"name": "r²SCAN+rVV10, with Löwdin's projections of the states", "program": "our DFT code", "known_error": "In our tests on 61 crystals, our DFT code and VASP agreed within 0.05 eV on a centre and 1 point on a share nine times in ten, but another choice of orbitals often changes a share by 10 to 60% of itself, and typically moves a centre by 0.1 eV, or by 0.3 for an early metal's d and 0.7 for a metal's p."}, "notes": ["Our DFT code projects the states on free atoms' orbitals, made orthogonal by Löwdin's method, and our own script averages over energy, so counts and shares are approximate.", "A shell's centre is the mean energy of the middle 80% of its filled states, over all its element's atoms, and its marks are the means around their 10% and 90% points. Its count includes its share of the bonds, so a formally empty shell has one too.", "Energies are from the valence-band top, and states are counted down to −17 eV. A shell may have gaps between its marks, so its centre is a mean and needn't be a level. Weight in a distant band can pull a mark far out, and the centre too.", "The shares of the highest filled and the lowest empty state are means over any states that are degenerate with them. Those within 0.3 eV can differ, since a flatter band nearby can outweigh that state.", "The rest of the states lies in shells that aren't named, such as most elements' outer s, or in no orbital, as between the atoms. Most metals' empty p shells aren't projected on, so their neighbours' counts and shares take in part of that weight.", "The empty d shell of Ba is projected on for the shares, and not for the counts.", "The d shell of Ba is wide enough to take in part of the neighbours' states, so its weight in the filled states can be too high.", "These states are calculated without spin–orbit coupling, which would split Ba 5p and Pb 6p.", "The remaining notes are on the crystal's structure and ground state.", "The gap in r²SCAN+rVV10 is typically 20 to 30% too narrow, by our tests.", "With spin–orbit coupling a gap in r²SCAN+rVV10 is usually too narrow, so it needn't be nearer the real one than the gap without."], "values": {"filled_shells": {"Ba 5p": {"electrons_per_atom": 6.0, "centre_eV": -12.02, "lower_mark_eV": -12.8, "upper_mark_eV": -11.3}, "Pb 6s": {"electrons_per_atom": 2.0, "centre_eV": -6.39, "lower_mark_eV": -7.9, "upper_mark_eV": -0.8}, "Pb 6p": {"electrons_per_atom": 1.4, "centre_eV": null, "lower_mark_eV": null, "upper_mark_eV": -1.1}, "Si 3p": {"electrons_per_atom": 2.2, "centre_eV": null, "lower_mark_eV": null, "upper_mark_eV": -2.9}, "S 3p": {"electrons_per_atom": 4.9, "centre_eV": -1.85, "lower_mark_eV": -4.8, "upper_mark_eV": -0.4}}, "shares_within_0.3_eV_of_the_valence_band_top_percent": {"S 3p": 86, "Pb 6s": 7, "Ba 5d": 3, "Pb 6p": 1, "the rest": 2}, "shares_within_0.3_eV_of_the_conduction_band_bottom_percent": {"Pb 6p": 53, "Ba 5d": 13, "S 3p": 11, "Si 3p": 4, "the rest": 18}, "shares_of_the_highest_filled_state_percent": {"S 3p": 82, "Pb 6s": 12, "Ba 5d": 3, "Si 3p": 1, "the rest": 2}, "shares_of_the_lowest_empty_state_percent": {"Pb 6p": 43, "Ba 5d": 24, "Si 3p": 9, "S 3p": 8, "the rest": 16}}, "structure": {"cell": {"a": 6.553, "b": 6.673, "c": 8.6, "beta": 109.19}, "sites": [["Ba", "2e", 0.2086, 0.25, 0.4233], ["Pb", "2e", 0.274, 0.25, 0.9614], ["Si", "2e", 0.7069, 0.25, 0.7989], ["S", "2e", 0.889, 0.25, 0.054], ["S", "2e", 0.9105, 0.25, 0.6497], ["S", "4f", 0.4996, 0.4982, 0.258]], "relaxed_in": "r²SCAN+rVV10", "starting_structure": "a calculated one from the Alexandria database"}, "ground_state": {"method": "r²SCAN+rVV10", "program": "our DFT code", "energy_above_hull_meV_per_atom": 0, "magnetic_order": "none"}, "notes_on_the_results": {"notes": ["Part of Pb 6p lies far down, among the s bands, which pull its lower mark down to −12.3 eV, and can pull its centre too, which comes out at −3.40 eV, so neither is given as a value.", "Part of Si 3p lies far down, among the s bands, which pull its lower mark down to −12.5 eV, and can pull its centre too, which comes out at −6.72 eV, so neither is given as a value.", "The highest energy at which Ba 5p holds most of the states is −11.82 eV, with no empty range between that and the next filled states."]}, "run_times": {"this_property": ["Our DFT code, r²SCAN+rVV10 single point with density of states, 2 runs (14 atoms, 48 k-points, 567-point k-mesh for the density of states): 54 to 55 s each on 16 vCPUs (Intel Xeon).", "Of these, the runs added for the analysis of the shells (methods run: r²SCAN+rVV10) used 14 vCPU-minutes.", "Of these, the runs added for the analysis of the band edges (methods run: r²SCAN+rVV10) used 15 vCPU-minutes.", "A calculation may also rest on runs that weren't added for it."]}}